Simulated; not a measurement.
{"series": "Adatoms at an A step (with a square microfacet) of Ag(111)", "what_changes": "the adatom", "about": "These values are gathered from the members' own records, and the series may have further members that aren't given here. A pair of members is compared in the methods that have both. The methods disagree on it if two put it in opposite orders, each by more than any stated margin, and it's otherwise too close to tell if one is within that margin. Signs are counted likewise. A percentage is null where the mean size is within the margin. Agreement between methods doesn't show that they're right.", "quantities": [{"quantity": "barrier for hopping along the step's foot, in eV", "methods_and_checks": ["Plane-wave PAW in the DFT code. Sites and paths were searched on a learned potential that was corrected to each member's first method, and were converged in every semilocal one, while any hybrid's values are single points. The steps lie only four to six rows apart, and wider terraces weren't tried. That, the slab's thinness and its k-mesh can each move a small value by a large part of itself. A barrier for hopping is the highest saddle on the lowest route that was found from the adatom's lowest site to a copy of it, less that site's energy. Against 5 measured barriers along steps, r²SCAN+rVV10's median error is 35% (0.27 eV), and against 10 measured Ehrlich–Schwoebel barriers it is 0.15 eV (120% of their mean size), with 0.68 eV the worst. PBEsol's are 39% and 136%, and RPBE's 30% and 98%. Always guessing the median measured value would err by 18% and 0.05 eV (44%), so both miss our marks. It was noticed afterwards that one measured descent probably counts from a trap at the step's brink. Counted so, r²SCAN+rVV10's median error falls to 0.10 eV (85%), which still misses. Real steps have kinks, at which descent can be easier."], "members": [{"member": "Mg", "r²SCAN+rVV10": 0.228, "PBEsol": 0.243, "RPBE": 0.225}, {"member": "Al", "note": "Its own record lists a doubt, and the adatom is only metastable on the surface.", "r²SCAN+rVV10": 0.41, "PBEsol": 0.441, "RPBE": 0.397}, {"member": "Ti", "note": "Its own record lists a doubt, and the adatom is only metastable on the surface.", "r²SCAN+rVV10": 0.239, "PBEsol": 0.339, "RPBE": 0.272}, {"member": "Cr", "r²SCAN+rVV10": 0.254, "PBEsol": 0.313, "RPBE": 0.252}, {"member": "Mn", "note": "Its own record lists a doubt, and the adatom is only metastable on the surface.", "r²SCAN+rVV10": 0.3, "PBEsol": 0.365, "RPBE": 0.298}, {"member": "Fe", "r²SCAN+rVV10": 0.351, "PBEsol": 0.418, "RPBE": 0.325}, {"member": "Co", "r²SCAN+rVV10": 0.391, "PBEsol": 0.473, "RPBE": 0.35}, {"member": "Ni", "note": "Its own record lists a doubt.", "r²SCAN+rVV10": 0.417, "PBEsol": 0.558, "RPBE": 0.44}, {"member": "Cu", "r²SCAN+rVV10": 0.403, "PBEsol": 0.432, "RPBE": 0.327}, {"member": "Zn", "note": "Its own record lists a doubt.", "r²SCAN+rVV10": 0.308, "PBEsol": 0.332, "RPBE": 0.227}, {"member": "Zr", "note": "Its own record lists a doubt, and the adatom is only metastable on the surface.", "r²SCAN+rVV10": 0.257, "PBEsol": 0.369, "RPBE": 0.287}, {"member": "Nb", "note": "Its own record lists a doubt, and the adatom is only metastable on the surface.", "r²SCAN+rVV10": 0.329, "PBEsol": 0.401, "RPBE": 0.326}, {"member": "Mo", "note": "Its own record lists a doubt, and the adatom is only metastable on the surface.", "r²SCAN+rVV10": 0.262, "PBEsol": 0.368, "RPBE": 0.271}, {"member": "Ru", "note": "Its own record lists a doubt, and the adatom is only metastable on the surface.", "r²SCAN+rVV10": 0.411, "PBEsol": 0.536, "RPBE": 0.41}, {"member": "Rh", "note": "Its own record lists a doubt, and the adatom is only metastable on the surface.", "r²SCAN+rVV10": 0.508, "PBEsol": 0.612, "RPBE": 0.513}, {"member": "Pd", "r²SCAN+rVV10": 0.453, "PBEsol": 0.491, "RPBE": 0.385}, {"member": "Ag", "r²SCAN+rVV10": 0.283, "PBEsol": 0.311, "RPBE": 0.213}, {"member": "In", "r²SCAN+rVV10": 0.208, "PBEsol": 0.23, "RPBE": 0.147}, {"member": "Sn", "r²SCAN+rVV10": 0.304, "PBEsol": 0.328, "RPBE": 0.274}, {"member": "Sb", "r²SCAN+rVV10": 0.398, "PBEsol": 0.432, "RPBE": 0.369}, {"member": "Hf", "note": "Its own record lists a doubt, and the adatom is only metastable on the surface.", "r²SCAN+rVV10": 0.362, "PBEsol": 0.44, "RPBE": 0.385}, {"member": "W", "note": "Its own record lists a doubt, and the adatom is only metastable on the surface.", "r²SCAN+rVV10": 0.377, "PBEsol": 0.493, "RPBE": 0.377}, {"member": "Ir", "note": "Its own record lists a doubt, and the adatom is only metastable on the surface.", "r²SCAN+rVV10": 0.61, "PBEsol": 0.722, "RPBE": 0.617}, {"member": "Pt", "note": "Its own record lists a doubt, and the adatom is only metastable on the surface.", "r²SCAN+rVV10": 0.582, "PBEsol": 0.616, "RPBE": 0.503}, {"member": "Au", "r²SCAN+rVV10": 0.356, "PBEsol": 0.39, "RPBE": 0.275}, {"member": "Bi", "r²SCAN+rVV10": 0.328, "PBEsol": 0.354, "RPBE": 0.305}], "agreement": {"margin": 0.02, "all methods": {"on_each_member's_sign": {"agree": 26, "disagree": 0}, "on_each_pair's_order": {"agree": 243, "disagree": 21, "too_close_to_tell": 61}}, "PBEsol against r²SCAN+rVV10": {"on_each_member's_sign": {"agree": 26, "disagree": 0}, "on_each_pair's_order": {"agree": 259, "disagree": 12, "too_close_to_tell": 54}, "mean_difference": 0.0645, "mean_absolute_difference_as_percent_of_the_mean_size": 18.0, "mean_absolute_difference_in_changes_between_members_as_percent_of_their_mean_size": 39.1}, "RPBE against r²SCAN+rVV10": {"on_each_member's_sign": {"agree": 26, "disagree": 0}, "on_each_pair's_order": {"agree": 250, "disagree": 16, "too_close_to_tell": 59}, "mean_difference": -0.0215, "mean_absolute_difference_as_percent_of_the_mean_size": 8.8, "mean_absolute_difference_in_changes_between_members_as_percent_of_their_mean_size": 37.3}}}, {"quantity": "Ehrlich–Schwoebel barrier, by a hop, in eV", "methods_and_checks": ["Plane-wave PAW in the DFT code. Sites and paths were searched on a learned potential that was corrected to each member's first method, and were converged in every semilocal one, while any hybrid's values are single points. The steps lie only four to six rows apart, and wider terraces weren't tried. That, the slab's thinness and its k-mesh can each move a small value by a large part of itself. An Ehrlich–Schwoebel barrier is the descent's saddle less that of the terrace's hop. Against 5 measured barriers along steps, r²SCAN+rVV10's median error is 35% (0.27 eV), and against 10 measured Ehrlich–Schwoebel barriers it is 0.15 eV (120% of their mean size), with 0.68 eV the worst. PBEsol's are 39% and 136%, and RPBE's 30% and 98%. Always guessing the median measured value would err by 18% and 0.05 eV (44%), so both miss our marks. It was noticed afterwards that one measured descent probably counts from a trap at the step's brink. Counted so, r²SCAN+rVV10's median error falls to 0.10 eV (85%), which still misses. Real steps have kinks, at which descent can be easier."], "members": [{"member": "Mg", "r²SCAN+rVV10": 0.32, "PBEsol": 0.358, "RPBE": 0.226}, {"member": "Al", "note": "Its own record lists a doubt, and the adatom is only metastable on the surface.", "r²SCAN+rVV10": 0.334, "PBEsol": 0.359, "RPBE": 0.278}, {"member": "Ti", "note": "Its own record lists a doubt, and the adatom is only metastable on the surface.", "r²SCAN+rVV10": 0.614, "PBEsol": 0.765, "RPBE": 0.592}, {"member": "Cr", "r²SCAN+rVV10": 0.442, "PBEsol": 0.503, "RPBE": 0.362}, {"member": "Mn", "note": "Its own record lists a doubt, and the adatom is only metastable on the surface.", "r²SCAN+rVV10": 0.395, "PBEsol": 0.471, "RPBE": 0.312}, {"member": "Fe", "r²SCAN+rVV10": 0.497, "PBEsol": 0.569, "RPBE": 0.381}, {"member": "Co", "r²SCAN+rVV10": 0.488, "PBEsol": 0.55, "RPBE": 0.354}, {"member": "Ni", "note": "Its own record lists a doubt.", "r²SCAN+rVV10": 0.411, "PBEsol": 0.634, "RPBE": 0.394}, {"member": "Cu", "r²SCAN+rVV10": 0.44, "PBEsol": 0.44, "RPBE": 0.284}, {"member": "Zn", "note": "Its own record lists a doubt.", "r²SCAN+rVV10": 0.115, "PBEsol": 0.132, "RPBE": 0.003}, {"member": "Zr", "note": "Its own record lists a doubt, and the adatom is only metastable on the surface.", "r²SCAN+rVV10": 0.849, "PBEsol": 1.021, "RPBE": 0.778}, {"member": "Nb", "note": "Its own record lists a doubt, and the adatom is only metastable on the surface.", "r²SCAN+rVV10": 0.683, "PBEsol": 0.811, "RPBE": 0.627}, {"member": "Mo", "note": "Its own record lists a doubt, and the adatom is only metastable on the surface.", "r²SCAN+rVV10": 0.455, "PBEsol": 0.566, "RPBE": 0.381}, {"member": "Ru", "note": "Its own record lists a doubt, and the adatom is only metastable on the surface.", "r²SCAN+rVV10": 0.668, "PBEsol": 0.765, "RPBE": 0.549}, {"member": "Rh", "note": "Its own record lists a doubt, and the adatom is only metastable on the surface.", "r²SCAN+rVV10": 0.625, "PBEsol": 0.801, "RPBE": 0.532}, {"member": "Pd", "r²SCAN+rVV10": 0.679, "PBEsol": 0.671, "RPBE": 0.505}, {"member": "Ag", "r²SCAN+rVV10": 0.415, "PBEsol": 0.404, "RPBE": 0.24}, {"member": "In", "r²SCAN+rVV10": 0.267, "PBEsol": 0.256, "RPBE": 0.179}, {"member": "Sn", "r²SCAN+rVV10": 0.444, "PBEsol": 0.446, "RPBE": 0.363}, {"member": "Sb", "r²SCAN+rVV10": 0.494, "PBEsol": 0.496, "RPBE": 0.421}, {"member": "Hf", "note": "Its own record lists a doubt, and the adatom is only metastable on the surface.", "r²SCAN+rVV10": 0.754, "PBEsol": 0.956, "RPBE": 0.724}, {"member": "W", "note": "Its own record lists a doubt, and the adatom is only metastable on the surface.", "r²SCAN+rVV10": 0.493, "PBEsol": 0.606, "RPBE": 0.389}, {"member": "Ir", "note": "Its own record lists a doubt, and the adatom is only metastable on the surface.", "r²SCAN+rVV10": 0.623, "PBEsol": 0.883, "RPBE": 0.563}, {"member": "Pt", "note": "Its own record lists a doubt, and the adatom is only metastable on the surface.", "r²SCAN+rVV10": 0.816, "PBEsol": 0.79, "RPBE": 0.624}, {"member": "Au", "r²SCAN+rVV10": 0.319, "PBEsol": 0.313, "RPBE": 0.141}, {"member": "Bi", "r²SCAN+rVV10": 0.486, "PBEsol": 0.5, "RPBE": 0.417}], "agreement": {"margin": 0.02, "all methods": {"on_each_member's_sign": {"agree": 25, "disagree": 0, "too_close_to_tell": 1}, "on_each_pair's_order": {"agree": 259, "disagree": 34, "too_close_to_tell": 32}}, "PBEsol against r²SCAN+rVV10": {"on_each_member's_sign": {"agree": 26, "disagree": 0}, "on_each_pair's_order": {"agree": 268, "disagree": 22, "too_close_to_tell": 35}, "mean_difference": 0.0746, "mean_absolute_difference_as_percent_of_the_mean_size": 15.7, "mean_absolute_difference_in_changes_between_members_as_percent_of_their_mean_size": 47.3}, "RPBE against r²SCAN+rVV10": {"on_each_member's_sign": {"agree": 25, "disagree": 0, "too_close_to_tell": 1}, "on_each_pair's_order": {"agree": 270, "disagree": 13, "too_close_to_tell": 42}, "mean_difference": -0.0964, "mean_absolute_difference_as_percent_of_the_mean_size": 19.1, "mean_absolute_difference_in_changes_between_members_as_percent_of_their_mean_size": 27.8}}}, {"quantity": "Ehrlich–Schwoebel barrier, by exchange, in eV", "methods_and_checks": ["Plane-wave PAW in the DFT code. Sites and paths were searched on a learned potential that was corrected to each member's first method, and were converged in every semilocal one, while any hybrid's values are single points. The steps lie only four to six rows apart, and wider terraces weren't tried. That, the slab's thinness and its k-mesh can each move a small value by a large part of itself. An Ehrlich–Schwoebel barrier is the descent's saddle less that of the terrace's hop. Against 5 measured barriers along steps, r²SCAN+rVV10's median error is 35% (0.27 eV), and against 10 measured Ehrlich–Schwoebel barriers it is 0.15 eV (120% of their mean size), with 0.68 eV the worst. PBEsol's are 39% and 136%, and RPBE's 30% and 98%. Always guessing the median measured value would err by 18% and 0.05 eV (44%), so both miss our marks. It was noticed afterwards that one measured descent probably counts from a trap at the step's brink. Counted so, r²SCAN+rVV10's median error falls to 0.10 eV (85%), which still misses. Real steps have kinks, at which descent can be easier."], "members": [{"member": "Mg", "r²SCAN+rVV10": 0.273, "PBEsol": 0.31, "RPBE": 0.13}, {"member": "Al", "note": "Its own record lists a doubt, and the adatom is only metastable on the surface.", "r²SCAN+rVV10": -0.041, "PBEsol": -0.043, "RPBE": -0.048}, {"member": "Ti", "note": "Its own record lists a doubt, and the adatom is only metastable on the surface.", "r²SCAN+rVV10": 0.187, "PBEsol": 0.178, "RPBE": 0.068}, {"member": "Cr", "r²SCAN+rVV10": 0.318, "PBEsol": 0.305, "RPBE": 0.181}, {"member": "Mn", "note": "Its own record lists a doubt, and the adatom is only metastable on the surface.", "r²SCAN+rVV10": 0.205, "PBEsol": 0.207, "RPBE": 0.094}, {"member": "Fe", "r²SCAN+rVV10": 0.172, "PBEsol": 0.151, "RPBE": 0.094}, {"member": "Co", "r²SCAN+rVV10": 0.167, "PBEsol": 0.153, "RPBE": 0.093}, {"member": "Ni", "note": "Its own record lists a doubt.", "r²SCAN+rVV10": 0.14, "PBEsol": 0.112, "RPBE": 0.055}, {"member": "Cu", "r²SCAN+rVV10": 0.168, "PBEsol": 0.211, "RPBE": 0.136}, {"member": "Zn", "note": "Its own record lists a doubt.", "r²SCAN+rVV10": 0.142, "PBEsol": 0.184, "RPBE": 0.14}, {"member": "Zr", "note": "Its own record lists a doubt, and the adatom is only metastable on the surface.", "r²SCAN+rVV10": 0.175, "PBEsol": 0.11, "RPBE": 0.027}, {"member": "Nb", "note": "Its own record lists a doubt, and the adatom is only metastable on the surface.", "r²SCAN+rVV10": 0.131, "PBEsol": 0.084, "RPBE": 0.003}, {"member": "Mo", "note": "Its own record lists a doubt, and the adatom is only metastable on the surface.", "r²SCAN+rVV10": 0.263, "PBEsol": 0.187, "RPBE": 0.13}, {"member": "Ru", "note": "Its own record lists a doubt, and the adatom is only metastable on the surface.", "r²SCAN+rVV10": 0.144, "PBEsol": 0.006, "RPBE": 0.015}, {"member": "Rh", "note": "Its own record lists a doubt, and the adatom is only metastable on the surface.", "r²SCAN+rVV10": 0.014, "PBEsol": -0.078, "RPBE": -0.087}, {"member": "Pd", "r²SCAN+rVV10": 0.084, "PBEsol": 0.121, "RPBE": 0.08}, {"member": "Ag", "r²SCAN+rVV10": 0.28, "PBEsol": 0.328, "RPBE": 0.244}, {"member": "In", "r²SCAN+rVV10": 0.175, "PBEsol": 0.199, "RPBE": 0.165}, {"member": "Sn", "r²SCAN+rVV10": -0.04, "PBEsol": -0.019, "RPBE": -0.068}, {"member": "Sb", "r²SCAN+rVV10": -0.112, "PBEsol": -0.098, "RPBE": -0.131}, {"member": "Hf", "note": "Its own record lists a doubt, and the adatom is only metastable on the surface.", "r²SCAN+rVV10": 0.014, "PBEsol": 0.044, "RPBE": 0.074}, {"member": "W", "note": "Its own record lists a doubt, and the adatom is only metastable on the surface.", "r²SCAN+rVV10": 0.051, "PBEsol": -0.02, "RPBE": -0.034}, {"member": "Ir", "note": "Its own record lists a doubt, and the adatom is only metastable on the surface.", "r²SCAN+rVV10": -0.145, "PBEsol": -0.243, "RPBE": -0.216}, {"member": "Pt", "note": "Its own record lists a doubt, and the adatom is only metastable on the surface.", "r²SCAN+rVV10": -0.134, "PBEsol": -0.092, "RPBE": -0.102}, {"member": "Au", "r²SCAN+rVV10": 0.091, "PBEsol": 0.141, "RPBE": 0.097}, {"member": "Bi", "r²SCAN+rVV10": -0.039, "PBEsol": -0.021, "RPBE": -0.077}], "agreement": {"margin": 0.02, "all methods": {"on_each_member's_sign": {"agree": 20, "disagree": 1, "too_close_to_tell": 5}, "on_each_pair's_order": {"agree": 234, "disagree": 32, "too_close_to_tell": 59}}, "PBEsol against r²SCAN+rVV10": {"on_each_member's_sign": {"agree": 21, "disagree": 0, "too_close_to_tell": 5}, "on_each_pair's_order": {"agree": 259, "disagree": 16, "too_close_to_tell": 50}, "mean_difference": -0.0102, "mean_absolute_difference_as_percent_of_the_mean_size": 29.2, "mean_absolute_difference_in_changes_between_members_as_percent_of_their_mean_size": 39.6}, "RPBE against r²SCAN+rVV10": {"on_each_member's_sign": {"agree": 21, "disagree": 1, "too_close_to_tell": 4}, "on_each_pair's_order": {"agree": 241, "disagree": 26, "too_close_to_tell": 58}, "mean_difference": -0.0623, "mean_absolute_difference_as_percent_of_the_mean_size": 49.0, "mean_absolute_difference_in_changes_between_members_as_percent_of_their_mean_size": 46.4}}}, {"quantity": "energy at the step's foot, from the terrace, in eV", "methods_and_checks": ["Plane-wave PAW in the DFT code. Sites and paths were searched on a learned potential that was corrected to each member's first method, and were converged in every semilocal one, while any hybrid's values are single points. The steps lie only four to six rows apart, and wider terraces weren't tried. That, the slab's thinness and its k-mesh can each move a small value by a large part of itself. It is negative where the step's foot binds the adatom more strongly than the terrace does. It wasn't checked against measurements."], "members": [{"member": "Mg", "r²SCAN+rVV10": -0.537, "PBEsol": -0.545, "RPBE": -0.464}, {"member": "Al", "note": "Its own record lists a doubt, and the adatom is only metastable on the surface.", "r²SCAN+rVV10": -0.764, "PBEsol": -0.782, "RPBE": -0.655}, {"member": "Ti", "note": "Its own record lists a doubt, and the adatom is only metastable on the surface.", "PBEsol": -0.841, "RPBE": -0.638}, {"member": "Cr", "r²SCAN+rVV10": -0.59, "PBEsol": -0.645, "RPBE": -0.49}, {"member": "Mn", "note": "Its own record lists a doubt, and the adatom is only metastable on the surface.", "r²SCAN+rVV10": -0.634, "PBEsol": -0.692, "RPBE": -0.53}, {"member": "Fe", "r²SCAN+rVV10": -0.646, "PBEsol": -0.721, "RPBE": -0.511}, {"member": "Co", "r²SCAN+rVV10": -0.717, "PBEsol": -0.766, "RPBE": -0.554}, {"member": "Ni", "note": "Its own record lists a doubt.", "r²SCAN+rVV10": -0.701, "PBEsol": -0.851, "RPBE": -0.636}, {"member": "Cu", "r²SCAN+rVV10": -0.648, "PBEsol": -0.634, "RPBE": -0.453}, {"member": "Zn", "note": "Its own record lists a doubt.", "r²SCAN+rVV10": -0.528, "PBEsol": -0.518, "RPBE": -0.325}, {"member": "Zr", "note": "Its own record lists a doubt, and the adatom is only metastable on the surface.", "r²SCAN+rVV10": -0.874, "PBEsol": -1.062, "RPBE": -0.79}, {"member": "Nb", "note": "Its own record lists a doubt, and the adatom is only metastable on the surface.", "r²SCAN+rVV10": -0.871, "PBEsol": -0.99, "RPBE": -0.724}, {"member": "Mo", "note": "Its own record lists a doubt, and the adatom is only metastable on the surface.", "r²SCAN+rVV10": -0.677, "PBEsol": -0.828, "RPBE": -0.567}, {"member": "Ru", "note": "Its own record lists a doubt, and the adatom is only metastable on the surface.", "r²SCAN+rVV10": -0.856, "PBEsol": -1.031, "RPBE": -0.709}, {"member": "Rh", "note": "Its own record lists a doubt, and the adatom is only metastable on the surface.", "r²SCAN+rVV10": -0.995, "PBEsol": -1.103, "RPBE": -0.818}, {"member": "Pd", "r²SCAN+rVV10": -0.874, "PBEsol": -0.866, "RPBE": -0.626}, {"member": "Ag", "r²SCAN+rVV10": -0.558, "PBEsol": -0.536, "RPBE": -0.335}, {"member": "In", "r²SCAN+rVV10": -0.579, "PBEsol": -0.571, "RPBE": -0.372}, {"member": "Sn", "r²SCAN+rVV10": -0.861, "PBEsol": -0.86, "RPBE": -0.664}, {"member": "Sb", "r²SCAN+rVV10": -0.874, "PBEsol": -0.887, "RPBE": -0.677}, {"member": "Hf", "note": "Its own record lists a doubt, and the adatom is only metastable on the surface.", "r²SCAN+rVV10": -1.014, "PBEsol": -1.09, "RPBE": -0.856}, {"member": "W", "note": "Its own record lists a doubt, and the adatom is only metastable on the surface.", "r²SCAN+rVV10": -0.9, "PBEsol": -1.054, "RPBE": -0.746}, {"member": "Ir", "note": "Its own record lists a doubt, and the adatom is only metastable on the surface.", "r²SCAN+rVV10": -1.151, "PBEsol": -1.242, "RPBE": -0.929}, {"member": "Pt", "note": "Its own record lists a doubt, and the adatom is only metastable on the surface.", "r²SCAN+rVV10": -1.062, "PBEsol": -1.052, "RPBE": -0.77}, {"member": "Au", "r²SCAN+rVV10": -0.66, "PBEsol": -0.636, "RPBE": -0.388}, {"member": "Bi", "r²SCAN+rVV10": -0.835, "PBEsol": -0.844, "RPBE": -0.644}], "agreement": {"margin": 0.02, "all methods": {"on_each_member's_sign": {"agree": 26, "disagree": 0}, "on_each_pair's_order": {"agree": 267, "disagree": 13, "too_close_to_tell": 45}}, "RPBE against PBEsol": {"on_each_member's_sign": {"agree": 26, "disagree": 0}, "on_each_pair's_order": {"agree": 289, "disagree": 4, "too_close_to_tell": 32}, "mean_difference": 0.222, "mean_absolute_difference_as_percent_of_the_mean_size": 26.7, "mean_absolute_difference_in_changes_between_members_as_percent_of_their_mean_size": 27.8}, "r²SCAN+rVV10 against PBEsol": {"on_each_member's_sign": {"agree": 25, "disagree": 0}, "on_each_pair's_order": {"agree": 256, "disagree": 6, "too_close_to_tell": 38}, "mean_difference": 0.056, "mean_absolute_difference_as_percent_of_the_mean_size": 7.7, "mean_absolute_difference_in_changes_between_members_as_percent_of_their_mean_size": 32.7}}}, {"quantity": "adsorption energy at the step's foot, in eV", "methods_and_checks": ["Plane-wave PAW in the DFT code. Sites and paths were searched on a learned potential that was corrected to each member's first method, and were converged in every semilocal one, while any hybrid's values are single points. The steps lie only four to six rows apart, and wider terraces weren't tried. That, the slab's thinness and its k-mesh can each move a small value by a large part of itself. An adsorption energy is from the clean slab and the free atom, and is negative where the atom binds. Against 26 measured adsorption energies of metal atoms, nearly all on metals, r²SCAN+rVV10's median error is 26% (0.53 eV; always guessing the measured median gives 15%), and it binds too strongly in 21. That misses our mark of 10%."], "members": [{"member": "Mg", "r²SCAN+rVV10": -2.169, "PBEsol": -2.201, "RPBE": -1.469}, {"member": "Al", "note": "Its own record lists a doubt, and the adatom is only metastable on the surface.", "r²SCAN+rVV10": -3.625, "PBEsol": -3.839, "RPBE": -2.893}, {"member": "Ti", "note": "Its own record lists a doubt, and the adatom is only metastable on the surface.", "r²SCAN+rVV10": -3.341, "PBEsol": -4.009, "RPBE": -2.908}, {"member": "Cr", "r²SCAN+rVV10": -2.517, "PBEsol": -2.766, "RPBE": -1.965}, {"member": "Mn", "note": "Its own record lists a doubt, and the adatom is only metastable on the surface.", "r²SCAN+rVV10": -2.749, "PBEsol": -3.039, "RPBE": -2.042}, {"member": "Fe", "r²SCAN+rVV10": -3.088, "PBEsol": -3.426, "RPBE": -2.34}, {"member": "Co", "r²SCAN+rVV10": -3.321, "PBEsol": -3.552, "RPBE": -2.445}, {"member": "Ni", "note": "Its own record lists a doubt.", "r²SCAN+rVV10": -3.319, "PBEsol": -3.957, "RPBE": -2.718}, {"member": "Cu", "r²SCAN+rVV10": -3.392, "PBEsol": -3.371, "RPBE": -2.401}, {"member": "Zn", "note": "Its own record lists a doubt.", "r²SCAN+rVV10": -1.679, "PBEsol": -1.649, "RPBE": -0.746}, {"member": "Zr", "note": "Its own record lists a doubt, and the adatom is only metastable on the surface.", "r²SCAN+rVV10": -4.011, "PBEsol": -4.913, "RPBE": -3.478}, {"member": "Nb", "note": "Its own record lists a doubt, and the adatom is only metastable on the surface.", "r²SCAN+rVV10": -3.518, "PBEsol": -4.177, "RPBE": -2.976}, {"member": "Mo", "note": "Its own record lists a doubt, and the adatom is only metastable on the surface.", "r²SCAN+rVV10": -2.626, "PBEsol": -3.075, "RPBE": -2.028}, {"member": "Ru", "note": "Its own record lists a doubt, and the adatom is only metastable on the surface.", "r²SCAN+rVV10": -3.56, "PBEsol": -4.151, "RPBE": -2.756}, {"member": "Rh", "note": "Its own record lists a doubt, and the adatom is only metastable on the surface.", "r²SCAN+rVV10": -3.824, "PBEsol": -4.613, "RPBE": -3.17}, {"member": "Pd", "r²SCAN+rVV10": -3.945, "PBEsol": -3.859, "RPBE": -2.697}, {"member": "Ag", "r²SCAN+rVV10": -2.943, "PBEsol": -2.854, "RPBE": -1.875}, {"member": "In", "r²SCAN+rVV10": -3.104, "PBEsol": -3.17, "RPBE": -2.175}, {"member": "Sn", "r²SCAN+rVV10": -3.934, "PBEsol": -4.132, "RPBE": -3.011}, {"member": "Sb", "r²SCAN+rVV10": -3.636, "PBEsol": -3.915, "RPBE": -2.772}, {"member": "Hf", "note": "Its own record lists a doubt, and the adatom is only metastable on the surface.", "r²SCAN+rVV10": -4.274, "PBEsol": -4.969, "RPBE": -3.449}, {"member": "W", "note": "Its own record lists a doubt, and the adatom is only metastable on the surface.", "r²SCAN+rVV10": -3.277, "PBEsol": -3.836, "RPBE": -2.638}, {"member": "Ir", "note": "Its own record lists a doubt, and the adatom is only metastable on the surface.", "r²SCAN+rVV10": -4.513, "PBEsol": -5.285, "RPBE": -3.698}, {"member": "Pt", "note": "Its own record lists a doubt, and the adatom is only metastable on the surface.", "r²SCAN+rVV10": -5.178, "PBEsol": -5.355, "RPBE": -4.027}, {"member": "Au", "r²SCAN+rVV10": -3.748, "PBEsol": -3.599, "RPBE": -2.508}, {"member": "Bi", "r²SCAN+rVV10": -3.335, "PBEsol": -3.676, "RPBE": -2.558}], "agreement": {"margin": 0.02, "all methods": {"on_each_member's_sign": {"agree": 26, "disagree": 0}, "on_each_pair's_order": {"agree": 275, "disagree": 41, "too_close_to_tell": 9}}, "PBEsol against r²SCAN+rVV10": {"on_each_member's_sign": {"agree": 26, "disagree": 0}, "on_each_pair's_order": {"agree": 278, "disagree": 36, "too_close_to_tell": 11}, "mean_difference": -0.337, "mean_absolute_difference_as_percent_of_the_mean_size": 10.7, "mean_absolute_difference_in_changes_between_members_as_percent_of_their_mean_size": 44.4}, "RPBE against r²SCAN+rVV10": {"on_each_member's_sign": {"agree": 26, "disagree": 0}, "on_each_pair's_order": {"agree": 282, "disagree": 32, "too_close_to_tell": 11}, "mean_difference": 0.803, "mean_absolute_difference_as_percent_of_the_mean_size": 23.6, "mean_absolute_difference_in_changes_between_members_as_percent_of_their_mean_size": 30.7}}}]}